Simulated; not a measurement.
{"material": "amorphous Mg₀.₉Ba₀.₁O₁ on monolayer MoS₂", "family": "amorphous insulators on monolayer channels", "design": {"channel": "MoS2", "host": "Mg", "guest": "Ba", "share": 0.1, "nitrogen": 0}, "what": "one periodic stack of amorphous Mg₀.₉Ba₀.₁O₁ and monolayer MoS₂, with two interfaces", "formula": "Ba7Mg63Mo12H8O74S24", "method": "A stack is periodic, with one perfect trigonal prismatic sheet of 12 formula units between the two faces of a film of the insulator. The film was melted and quenched alone by the learned potential PET-MAD, with every mass set to 25 u, and four hydrogens on each face, which extra anions balance (two H₂O in an oxide). Restraints kept it within 21 Å, the anions apart, and each hydrogen on an anion near its face. That potential, with D3's dispersion, laid the sheet on the film and set the stack's height. Then r²SCAN+rVV10 relaxed its atoms for up to about eight steps at Γ, and r²SCAN at one other k-point lined up the sheet and the film's middle by the potentials at their atoms. The insulator's edges are medians over 6 cells of the glass alone, which PET-MAD quenched and r²SCAN relaxed. They are from PBE0 with 1/ε∞ of exact exchange, in one snapshot of PET-MAD's zero-point and 300 K vibrations. The sheet is cut from the 2H crystal, as r²SCAN+rVV10 relaxes that. Its edges are the free sheet's in HSE06, each moved as spin–orbit coupling moves r²SCAN's. The code is our DFT code, but for the crystal, the spin–orbit shifts and the glass's ε∞, which are VASP's.", "check_against_measurements": {"summary": "This method failed its check, against 20 barriers for holes by photoemission on MoS₂ and WS₂ of one or more layers. A change of insulator was 1.31 eV off (root mean square), where 0.5 was allowed and predicting no change gives 1.28. The values were 1.0 eV off, and the worst, one each of TiO₂ and ZnO, 2.5 eV. Three changes of channel on silica were 0.95 eV off, against 0.57. Six conduction edges by internal photoemission were from 0.4 eV too low to 1.4 eV too high. These figures are from before hydrogen was tethered to the anions in the melt. The channel's gap, which the barrier for electrons subtracts, is unchecked, as are the density, the permittivity and the bonds.", "properties": {}}, "caveats": ["The barriers rest on the dipoles of the film's faces, which the potential and the assumed amount of hydrogen set, and the standard errors leave that out. The potential feels no long-range field, and nothing keeps a film unpolarised. So a stack's barriers are for the film's middle, between faces whose own can differ by 2 eV. An insulator that is grown on a sheet may meet it quite differently, and its screening of the sheet's gap isn't included.", "A stack has a gap if r²SCAN gives it over 0.3 eV at its one k-point. The others are averaged in, and the mean is unsound if they are the majority.", "By our own rule, a cell is partly crystallised if its cations' strongest Bragg peak is over half a perfect crystal's. Glassy ones have 0.15 to 0.4 of it, and some lie between.", "The hybrid's gaps of these glasses can miss those of real films by about 2 eV either way. Silica's is 9.9 eV against a measured 8.9 (Afanas'ev and Stesmans, 2000).", "The quick quench leaves defects in some films, such as molecules of water, or silicon with under four anions."], "this_stack": {"electron_barrier_ev": 3.218, "hole_barrier_ev": 0.212, "r2scan_gap_at_one_k_point_ev": 0.5}, "mean_of_all_stacks": {"electron_barrier_ev": 3.234, "hole_barrier_ev": 0.196, "percent_with_a_gap": 68.75}, "partly_crystallised": false, "strongest_bragg_peak_of_the_cations": 0.225, "closest_pair_across_without_hydrogen": {"atoms": "S–O", "angstrom": 2.71}, "hydrogens_on_no_anion": 0, "oxygens_with_two_or_more_hydrogens": 0, "quench_ps": 15.3, "structure_from_learned_potential": {"lattice_angstrom": [[11.0, 0.0, 0.0], [-5.5, 9.526, 0.0], [0.0, 0.0, 27.382]], "sites_fractional": [["Mo", 0.1571, 0.6692, 0.0513], ["S", 0.8237, 0.3346, 0.9945], ["S", 0.8224, 0.3348, 0.108], ["Mo", 0.3247, 0.0023, 0.0512], ["S", 0.9912, 0.6688, 0.9939], ["S", 0.9903, 0.6708, 0.1074], ["Mo", 0.1578, 0.1677, 0.0516], ["S", 0.8239, 0.8351, 0.994], ["S", 0.8265, 0.8368, 0.1064], ["Mo", 0.3238, 0.5007, 0.0518], ["S", 0.9921, 0.1696, 0.9946], ["S", 0.9903, 0.168, 0.1081], ["Mo", 0.4916, 0.836, 0.0513], ["S", 0.1552, 0.5016, 0.9955], ["S", 0.157, 0.5019, 0.1083], ["Mo", 0.4909, 0.3342, 0.0518], ["S", 0.1587, 0.0028, 0.9942], ["S", 0.1577, 0.0012, 0.1078], ["Mo", 0.6575, 0.6681, 0.0509], ["S", 0.3245, 0.3333, 0.9955], ["S", 0.324, 0.3341, 0.1085], ["Mo", 0.8241, 0.0025, 0.0507], ["S", 0.4911, 0.6689, 0.9952], ["S", 0.4914, 0.6691, 0.108], ["Mo", 0.6568, 0.1678, 0.0514], ["S", 0.3246, 0.835, 0.9945], ["S", 0.3243, 0.8357, 0.1074], ["Mo", 0.8236, 0.5019, 0.051], ["S", 0.4915, 0.1687, 0.9948], ["S", 0.491, 0.1681, 0.1084], ["Mo", 0.9923, 0.8362, 0.0504], ["S", 0.6561, 0.501, 0.9944], ["S", 0.6575, 0.5025, 0.1079], ["Mo", 0.9895, 0.3344, 0.0517], ["S", 0.6573, 0.002, 0.9942], ["S", 0.6585, 0.0024, 0.1079], ["Mg", 0.1366, 0.5844, 0.5484], ["Mg", 0.2252, 0.5486, 0.4166], ["Mg", 0.7108, 0.2842, 0.3142], ["O", 0.2271, 0.3707, 0.4147], ["Mg", 0.1155, 0.1559, 0.5846], ["Mg", 0.3632, 0.3773, 0.6784], ["O", 0.2463, 0.9188, 0.7623], ["O", 0.873, 0.9405, 0.2855], ["O", 0.4063, 0.8924, 0.2219], ["O", 0.3269, 0.4966, 0.8028], ["O", 0.091, 0.5721, 0.7599], ["Mg", 0.3792, 0.1295, 0.3226], ["O", 0.9725, 0.1938, 0.6166], ["Mg", 0.5566, 0.7232, 0.7026], ["O", 0.7009, 0.573, 0.2439], ["O", 0.7962, 0.9922, 0.8525], ["O", 0.8671, 0.6468, 0.7132], ["Mg", 0.3236, 0.6334, 0.8565], ["Mg", 0.6203, 0.2178, 0.5637], ["Mg", 0.5334, 0.9596, 0.2784], ["Mg", 0.6912, 0.6724, 0.6247], ["O", 0.3879, 0.3847, 0.5177], ["Mg", 0.2028, 0.0524, 0.7247], ["Mg", 0.3334, 0.7814, 0.4895], ["Mg", 0.7195, 0.8599, 0.3309], ["Mg", 0.3797, 0.6309, 0.3146], ["O", 0.7651, 0.8914, 0.398], ["Mg", 0.0666, 0.7203, 0.4294], ["O", 0.1386, 0.6216, 0.8584], ["O", 0.1993, 0.3843, 0.7036], ["Mg", 0.0204, 0.9024, 0.3079], ["O", 0.032, 0.8024, 0.3696], ["Mg", 0.2556, 0.547, 0.7464], ["O", 0.3551, 0.2582, 0.2342], ["O", 0.5492, 0.3052, 0.313], ["O", 0.0638, 0.2827, 0.2525], ["Mg", 0.6389, 0.3192, 0.8049], ["O", 0.5323, 0.8447, 0.4952], ["O", 0.9939, 0.2815, 0.8114], ["Mg", 0.8822, 0.0206, 0.6638], ["Mg", 0.3839, 0.2823, 0.7756], ["O", 0.0183, 0.965, 0.6887], ["Mg", 0.2408, 0.8065, 0.2636], ["O", 0.9992, 0.4687, 0.658], ["Mg", 0.9636, 0.0726, 0.4806], ["Mg", 0.8271, 0.482, 0.5977], ["O", 0.3846, 0.1444, 0.3965], ["O", 0.6314, 0.7675, 0.7679], ["Ba", 0.4746, 0.4249, 0.389], ["Mg", 0.2453, 0.9335, 0.5965], ["O", 0.3662, 0.9431, 0.3166], ["O", 0.805, 0.3577, 0.8495], ["O", 0.5763, 0.9865, 0.4083], ["O", 0.5548, 0.7936, 0.2919], ["Mg", 0.0122, 0.4635, 0.8225], ["O", 0.2923, 0.3291, 0.6113], ["O", 0.9569, 0.2086, 0.3558], ["Mg", 0.39, 0.869, 0.3801], ["Mg", 0.0484, 0.6499, 0.3323], ["Ba", 0.1777, 0.256, 0.8615], ["Mg", 0.8938, 0.1299, 0.2903], ["O", 0.7017, 0.3008, 0.6319], ["Mg", 0.9556, 0.8069, 0.5423], ["Mg", 0.9248, 0.503, 0.7195], ["Mg", 0.4413, 0.3112, 0.5776], ["Mg", 0.5291, 0.5918, 0.8067], ["O", 0.3888, 0.2259, 0.7044], ["O", 0.5708, 0.1775, 0.4869], ["Mg", 0.1297, 0.3807, 0.6381], ["O", 0.8527, 0.8894, 0.5091], ["Mg", 0.7838, 0.0986, 0.3992], ["Mg", 0.5168, 0.1865, 0.6645], ["Ba", 0.8208, 0.4195, 0.4726], ["Mg", 0.3438, 0.8736, 0.7112], ["Mg", 0.188, 0.9851, 0.3924], ["Mg", 0.0516, 0.2414, 0.7475], ["Mg", 0.4244, 0.0131, 0.8067], ["O", 0.9391, 0.428, 0.5515], ["O", 0.2333, 0.5667, 0.4891], ["Mg", 0.5716, 0.7958, 0.4268], ["Mg", 0.5871, 0.5227, 0.5143], ["O", 0.0443, 0.7611, 0.2714], ["Mg", 0.5591, 0.1541, 0.4154], ["Mg", 0.6492, 0.0499, 0.4916], ["O", 0.6317, 0.6511, 0.4586], ["Mg", 0.2232, 0.3754, 0.4859], ["O", 0.2459, 0.801, 0.5479], ["Mg", 0.8435, 0.7977, 0.4432], ["O", 0.3129, 0.4903, 0.9037], ["Mg", 0.5941, 0.8793, 0.8172], ["O", 0.3988, 0.6905, 0.3858], ["O", 0.6453, 0.4127, 0.5528], ["O", 0.3923, 0.8185, 0.8161], ["O", 0.8737, 0.6853, 0.6032], ["Mg", 0.9925, 0.7831, 0.6631], ["O", 0.0543, 0.5539, 0.3973], ["Mg", 0.1077, 0.1875, 0.3845], ["Mg", 0.6699, 0.4927, 0.7209], ["O", 0.1655, 0.1596, 0.7742], ["O", 0.384, 0.4551, 0.3036], ["Ba", 0.298, 0.0814, 0.4938], ["Mg", 0.8532, 0.2659, 0.6511], ["Mg", 0.9401, 0.3754, 0.366], ["Ba", 0.521, 0.889, 0.6084], ["O", 0.7057, 0.0994, 0.561], ["Mg", 0.2311, 0.2726, 0.2807], ["O", 0.5517, 0.7147, 0.8635], ["Mg", 0.5243, 0.4197, 0.2656], ["O", 0.2045, 0.627, 0.2949], ["O", 0.5554, 0.5445, 0.6762], ["O", 0.2418, 0.56, 0.6013], ["O", 0.7146, 0.1201, 0.2877], ["Mg", 0.1916, 0.7445, 0.802], ["O", 0.1147, 0.9837, 0.5688], ["Mg", 0.657, 0.7848, 0.5179], ["O", 0.1794, 0.1078, 0.3269], ["O", 0.5701, 0.6426, 0.5671], ["Mg", 0.6891, 0.139, 0.7339], ["Mg", 0.1895, 0.6402, 0.6561], ["O", 0.9053, 0.4557, 0.3037], ["O", 0.443, 0.1905, 0.8218], ["Mg", 0.058, 0.465, 0.2606], ["O", 0.745, 0.2769, 0.3867], ["Ba", 0.8884, 0.855, 0.7712], ["Ba", 0.69, 0.7747, 0.2172], ["O", 0.0814, 0.226, 0.5239], ["O", 0.0816, 0.0454, 0.4334], ["O", 0.5249, 0.0281, 0.6908], ["O", 0.7027, 0.8442, 0.6536], ["Mg", 0.8071, 0.1719, 0.836], ["O", 0.975, 0.509, 0.2072], ["Mg", 0.8796, 0.5827, 0.2484], ["O", 0.5791, 0.458, 0.7843], ["O", 0.8448, 0.1569, 0.4678], ["O", 0.4246, 0.1272, 0.5937], ["O", 0.1956, 0.8226, 0.657], ["O", 0.9352, 0.7001, 0.4783], ["Mg", 0.9098, 0.229, 0.547], ["O", 0.7318, 0.3435, 0.7382], ["O", 0.3635, 0.705, 0.6982], ["O", 0.8637, 0.153, 0.7091], ["Mg", 0.3683, 0.5109, 0.5719], ["O", 0.6336, 0.0792, 0.8003], ["O", 0.2645, 0.8579, 0.4349], ["H", 0.0085, 0.5405, 0.1749], ["H", 0.3458, 0.2147, 0.2032], ["H", 0.0571, 0.2638, 0.2178], ["H", 0.4157, 0.9086, 0.1875], ["H", 0.7772, 0.9429, 0.8829], ["H", 0.3056, 0.4998, 0.938], ["H", 0.5444, 0.6815, 0.8964], ["H", 0.8035, 0.3925, 0.8815]]}, "structure_after_r2scan": {"lattice_angstrom": [[11.0, 0.0, 0.0], [-5.5, 9.526, 0.0], [0.0, 0.0, 27.382]], "sites_fractional": [["Mo", 0.1385, 0.6905, 0.0476], ["S", 0.8057, 0.357, 0.9905], ["S", 0.8039, 0.3562, 0.1046], ["Mo", 0.3057, 0.0236, 0.0472], ["S", 0.9725, 0.6894, 0.9899], ["S", 0.9717, 0.691, 0.1045], ["Mo", 0.1393, 0.1903, 0.048], ["S", 0.8051, 0.8569, 0.9899], ["S", 0.8073, 0.8582, 0.1032], ["Mo", 0.3054, 0.5227, 0.0481], ["S", 0.9732, 0.1916, 0.9904], ["S", 0.9715, 0.1898, 0.1048], ["Mo", 0.4723, 0.8565, 0.0473], ["S", 0.1379, 0.5238, 0.9919], ["S", 0.1392, 0.5236, 0.1048], ["Mo", 0.4717, 0.3562, 0.0482], ["S", 0.1398, 0.0248, 0.99], ["S", 0.1391, 0.0227, 0.1044], ["Mo", 0.6384, 0.6899, 0.0472], ["S", 0.3059, 0.3566, 0.9912], ["S", 0.3052, 0.3561, 0.1054], ["Mo", 0.8052, 0.0242, 0.047], ["S", 0.4701, 0.688, 0.9905], ["S", 0.4727, 0.6906, 0.1048], ["Mo", 0.6385, 0.1899, 0.0473], ["S", 0.3051, 0.8561, 0.99], ["S", 0.3057, 0.8574, 0.1041], ["Mo", 0.8056, 0.5237, 0.0476], ["S", 0.4721, 0.1907, 0.9903], ["S", 0.472, 0.1891, 0.1048], ["Mo", 0.9731, 0.8568, 0.0468], ["S", 0.638, 0.5226, 0.9905], ["S", 0.6392, 0.524, 0.1047], ["Mo", 0.9715, 0.357, 0.0481], ["S", 0.6382, 0.0232, 0.9899], ["S", 0.6387, 0.0233, 0.1044], ["Mg", 0.1415, 0.5785, 0.5502], ["Mg", 0.2243, 0.5401, 0.4168], ["Mg", 0.7093, 0.276, 0.3112], ["O", 0.2279, 0.3628, 0.4149], ["Mg", 0.1204, 0.1513, 0.5864], ["Mg", 0.375, 0.3714, 0.6807], ["O", 0.261, 0.9171, 0.7663], ["O", 0.8727, 0.931, 0.283], ["O", 0.4106, 0.8745, 0.2193], ["O", 0.3371, 0.5021, 0.8077], ["O", 0.1028, 0.571, 0.768], ["Mg", 0.3797, 0.1198, 0.3241], ["O", 0.98, 0.1916, 0.6208], ["Mg", 0.5646, 0.7202, 0.705], ["O", 0.701, 0.5709, 0.2411], ["O", 0.8043, 0.9833, 0.8549], ["O", 0.8793, 0.6445, 0.7171], ["Mg", 0.3399, 0.6372, 0.8599], ["Mg", 0.6266, 0.2115, 0.5641], ["Mg", 0.535, 0.9524, 0.2784], ["Mg", 0.6945, 0.6685, 0.6256], ["O", 0.3888, 0.3744, 0.5186], ["Mg", 0.2103, 0.0444, 0.7263], ["Mg", 0.3349, 0.7747, 0.4902], ["Mg", 0.7217, 0.8477, 0.3297], ["Mg", 0.3791, 0.6231, 0.3144], ["O", 0.7645, 0.8788, 0.3965], ["Mg", 0.0665, 0.7123, 0.4288], ["O", 0.1476, 0.6211, 0.8667], ["O", 0.2131, 0.3776, 0.708], ["Mg", 0.0249, 0.8978, 0.3061], ["O", 0.0367, 0.7967, 0.3679], ["Mg", 0.262, 0.5417, 0.7489], ["O", 0.3501, 0.2802, 0.2248], ["O", 0.5437, 0.2897, 0.3059], ["O", 0.0645, 0.2777, 0.2511], ["Mg", 0.6547, 0.3182, 0.8088], ["O", 0.5352, 0.8404, 0.4938], ["O", 0.0119, 0.2786, 0.8164], ["Mg", 0.8885, 0.0172, 0.6673], ["Mg", 0.3991, 0.269, 0.7764], ["O", 0.0238, 0.9594, 0.6923], ["Mg", 0.2443, 0.7988, 0.2626], ["O", 0.0181, 0.4661, 0.6655], ["Mg", 0.9644, 0.0679, 0.4816], ["Mg", 0.8248, 0.4772, 0.5969], ["O", 0.3864, 0.1378, 0.3962], ["O", 0.6395, 0.7633, 0.7706], ["Ba", 0.4742, 0.4203, 0.3895], ["Mg", 0.2497, 0.9279, 0.5975], ["O", 0.3665, 0.9341, 0.3153], ["O", 0.818, 0.3506, 0.8541], ["O", 0.5765, 0.978, 0.4046], ["O", 0.5558, 0.7856, 0.2912], ["Mg", 0.0256, 0.4596, 0.8288], ["O", 0.2993, 0.3233, 0.6137], ["O", 0.9569, 0.2009, 0.3532], ["Mg", 0.3876, 0.8604, 0.3799], ["Mg", 0.0509, 0.6439, 0.3311], ["Ba", 0.2052, 0.2624, 0.8611], ["Mg", 0.8942, 0.1215, 0.2879], ["O", 0.7116, 0.2967, 0.6336], ["Mg", 0.9571, 0.8018, 0.5428], ["Mg", 0.9413, 0.5045, 0.7251], ["Mg", 0.4449, 0.3021, 0.5786], ["Mg", 0.5388, 0.5871, 0.8079], ["O", 0.399, 0.217, 0.7059], ["O", 0.5765, 0.171, 0.4867], ["Mg", 0.1416, 0.3776, 0.6428], ["O", 0.852, 0.8822, 0.5093], ["Mg", 0.7837, 0.089, 0.3971], ["Mg", 0.5241, 0.1784, 0.6641], ["Ba", 0.8291, 0.4083, 0.4728], ["Mg", 0.3527, 0.8718, 0.7129], ["Mg", 0.1873, 0.9781, 0.3935], ["Mg", 0.0633, 0.2342, 0.7509], ["Mg", 0.438, 0.0125, 0.8114], ["O", 0.9431, 0.4246, 0.5545], ["O", 0.2325, 0.559, 0.4893], ["Mg", 0.5709, 0.7897, 0.4253], ["Mg", 0.5889, 0.5135, 0.5145], ["O", 0.0481, 0.7564, 0.2688], ["Mg", 0.5615, 0.1461, 0.4151], ["Mg", 0.6572, 0.0455, 0.4918], ["O", 0.6294, 0.6415, 0.4586], ["Mg", 0.2235, 0.3668, 0.4867], ["O", 0.2519, 0.7945, 0.55], ["Mg", 0.8404, 0.7879, 0.4441], ["O", 0.2843, 0.4919, 0.9119], ["Mg", 0.6043, 0.8761, 0.8197], ["O", 0.3963, 0.6813, 0.385], ["O", 0.6481, 0.4047, 0.5535], ["O", 0.4039, 0.8208, 0.8254], ["O", 0.8766, 0.6807, 0.6048], ["Mg", 0.9967, 0.7779, 0.6647], ["O", 0.0547, 0.5461, 0.3958], ["Mg", 0.1062, 0.181, 0.3842], ["Mg", 0.6827, 0.4886, 0.7228], ["O", 0.1814, 0.1554, 0.7773], ["O", 0.3874, 0.4505, 0.3037], ["Ba", 0.3021, 0.0752, 0.4942], ["Mg", 0.8659, 0.2702, 0.6572], ["Mg", 0.9382, 0.3675, 0.364], ["Ba", 0.5312, 0.8857, 0.6086], ["O", 0.7132, 0.0943, 0.5607], ["Mg", 0.2337, 0.2701, 0.2802], ["O", 0.5609, 0.705, 0.8674], ["Mg", 0.5229, 0.4153, 0.263], ["O", 0.2048, 0.6182, 0.2923], ["O", 0.566, 0.5408, 0.6792], ["O", 0.2478, 0.5536, 0.6028], ["O", 0.7168, 0.1149, 0.2828], ["Mg", 0.2041, 0.7445, 0.808], ["O", 0.1189, 0.9783, 0.5695], ["Mg", 0.6551, 0.7753, 0.5173], ["O", 0.1821, 0.1024, 0.3248], ["O", 0.5732, 0.6358, 0.5678], ["Mg", 0.6972, 0.1351, 0.7367], ["Mg", 0.2007, 0.6404, 0.6565], ["O", 0.9042, 0.4511, 0.3015], ["O", 0.4581, 0.1903, 0.8279], ["Mg", 0.0548, 0.4578, 0.2585], ["O", 0.7431, 0.2707, 0.3837], ["Ba", 0.8977, 0.8466, 0.7738], ["Ba", 0.6832, 0.7698, 0.2165], ["O", 0.0809, 0.2199, 0.526], ["O", 0.0839, 0.0418, 0.4338], ["O", 0.5355, 0.0241, 0.6928], ["O", 0.7091, 0.8406, 0.6554], ["Mg", 0.8215, 0.1649, 0.8377], ["O", 0.9718, 0.5029, 0.2039], ["Mg", 0.8793, 0.5782, 0.2475], ["O", 0.5871, 0.4512, 0.7862], ["O", 0.8475, 0.1505, 0.4641], ["O", 0.4317, 0.1195, 0.5946], ["O", 0.2025, 0.8214, 0.6594], ["O", 0.9349, 0.692, 0.4781], ["Mg", 0.917, 0.2275, 0.5533], ["O", 0.7485, 0.3422, 0.7427], ["O", 0.3696, 0.7011, 0.7013], ["O", 0.8737, 0.1488, 0.7141], ["Mg", 0.3719, 0.5022, 0.573], ["O", 0.6448, 0.0756, 0.8033], ["O", 0.2643, 0.851, 0.4352], ["H", 0.0219, 0.5528, 0.1753], ["H", 0.3456, 0.213, 0.2016], ["H", 0.0668, 0.2612, 0.2166], ["H", 0.4201, 0.9221, 0.1891], ["H", 0.7812, 0.9232, 0.8829], ["H", 0.2025, 0.501, 0.9183], ["H", 0.5669, 0.6884, 0.9015], ["H", 0.8122, 0.3797, 0.8867]]}, "definitions": "The barrier for holes is the channel's valence edge less the insulator's, and that for electrons is the insulator's conduction edge less the channel's. By our own rule, the glass's valence edge passes over one filled level for every 20 anions, which in oxides usually puts it 0.2 to 0.7 eV under the highest, and with nitrogen can put it further. Its conduction edge passes over up to as many empty levels that are spread over fewer than ten atoms.", "run_times": ["r²SCAN and HSE06 on the channel in our DFT code, 2 runs (3 to 12 atoms): 8 to 30 s each on 16 vCPUs (AMD EPYC, Intel Xeon).", "melt, quench and vibrations of the glass with PET-MAD, 6 runs (126 atoms): 1,960 to 3,613 s each on 4 vCPUs (AMD EPYC).", "r²SCAN relaxation of the glass in our DFT code, 6 runs (126 atoms): 153 to 312 s each on 16 vCPUs (AMD EPYC, Intel Xeon).", "levels of the glass in our DFT code, once with HSE06 and twice with dielectric-dependent PBE0, 6 runs (126 atoms): 444 to 692 s each on 16 vCPUs (AMD EPYC).", "melt and quench of the film with PET-MAD, 16 runs (152 atoms): 1,281 to 3,345 s each on 4 vCPUs (AMD EPYC, Intel Xeon).", "relaxation of the sheet on the film with PET-MAD and D3, 16 runs (188 atoms): 494 to 800 s each on 4 vCPUs (AMD EPYC).", "r²SCAN+rVV10 relaxation of the stack in our DFT code, 16 runs (188 atoms): 93 to 398 s each on 16 vCPUs (AMD EPYC, Intel Xeon)."]}